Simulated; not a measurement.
{"formula": "SrCeAg2Br8", "space_group": "P-1", "property": "effective masses", "method": {"name": "r²SCAN+rVV10 without spin–orbit coupling or phonons, as the bare bands' conductivity masses, averaged over each edge's carriers at 300 K", "program": "The DFT code and BoltzTraP2 26.3.1"}, "notes": ["A carrier's mass is the harmonic mean over directions.", "The distance to the next band is the least at one k-point, among the states within 0.1 eV of the edge.", "A density-of-states mass gives the effective density of states at 300 K, and can lie under the conductivity mass where a band isn't parabolic.", "Values are capped at 50 mₑ. A heavier mass is only rough, and the interpolation's noise can make it far too light.", "Coordinates of k are in the reciprocal axes of the conventional cell.", "The remaining notes are on the crystal's structure and ground state.", "r²SCAN leaves the 4f electron of trivalent Ce at the Fermi level, which can make an insulator a metal. A partly filled 4f shell has several states in r²SCAN, and a calculation can end in one that is up to 0.1 eV per atom above the lowest.", "r²SCAN+rVV10 puts Cu's and Ag's filled d levels too high, so such a compound's gap is typically 1 to 2 eV too narrow, and can close."], "caution": "Some of these results are doubtful; see the notes after them.", "structure": {"cell": {"a": 6.736, "b": 6.874, "c": 8.922, "alpha": 109.04, "beta": 89.92, "gamma": 101.57}, "sites": [["Ag", "2i", 0.5105, 0.7093, 0.192], ["Sr", "1a", 0, 0, 0], ["Ce", "1b", 0, 0, 0.5], ["Br", "2i", 0.0848, 0.7251, 0.201], ["Br", "2i", 0.1272, 0.7671, 0.6705], ["Br", "2i", 0.3848, 0.2418, 0.5167], ["Br", "2i", 0.4227, 0.262, 0.0875]], "relaxed_in": "r²SCAN+rVV10", "starting_structure": "a calculated one from the Alexandria database"}, "values": {"electron_mass_mₑ": "over 50", "electron_masses_by_direction_mₑ": {"at 2° from a": "over 50", "at 11° from c": "over 50", "at 11° from the normal to the ac plane": "over 50"}, "electron_density_of_states_mass_mₑ": 32, "effective_density_of_conduction_states_at_300_K_per_cm3": 4.6e+21, "conduction_bottom_at": "zone-boundary point k = (0, 0.5, 0)", "distance_to_the_next_conduction_band_eV": 0.09, "hole_mass_mₑ": 2.7, "hole_masses_by_direction_mₑ": {"at 18° from the normal to the ab plane": 1.5, "at 15° from [110]": 2.8, "at 17° from [1−10]": 12}, "hole_density_of_states_mass_mₑ": 4.4, "effective_density_of_valence_states_at_300_K_per_cm3": 2.3e+20, "valence_top_at": "zone-boundary point k = (0.5, −0.5, 0.5)", "distance_to_the_next_valence_band_eV": 0.13}, "ground_state": {"method": "r²SCAN+rVV10", "program": "dft", "energy_above_hull_meV_per_atom": 55, "magnetic_order": "none"}, "notes_on_the_results": {"notes": ["The conduction band comes within 0.02 eV of its bottom at the zone-boundary point k = (0.5, −0.5, 0.5) too.", "Electrons, whose edge lies at the zone-boundary point k = (0, 0.5, 0): 3100 mₑ at 2° from a, 4400 at 11° from c and 7800 at 11° from the normal to the ac plane, with a harmonic mean of 4400. Their band comes within 0.02 eV of that edge at the zone-boundary point k = (0.5, −0.5, 0.5), where the gap counts as direct. Their density-of-states mass, with all bands and valleys, is 32.4 mₑ. At the edge's own wavevector, the next band lies 0.11 eV higher. Among the states within 0.1 eV of the edge, that vertical distance falls to about 0.09 eV.", "The gap of these bands, 0.42 eV, is well under HSE06's with spin–orbit coupling, 1.45, so their edges may be other states than the real ones, or have other shapes.", "The conduction band may be cerium's 4f, which r²SCAN misplaces.", "The remaining notes are on the crystal's structure and ground state.", "Its Ce comes out tetravalent, with no moment, which is doubtful in a compound without N, O, F or Cl: in our tests Ce was trivalent in all 30 such compounds that had a gap and a measured structure, though most of their formulas ask for that. So the real crystal, if it exists, may have moments on Ce, and then a narrower gap or none, whatever the method's usual error."], "on_the_method": {"known_error": "We have no test on bands as narrow as its electrons', whose masses depend strongly on the functional, and whose real carriers often hop as small polarons."}}, "run_times": {"this_property": ["r²SCAN+rVV10 single point with band energies, 6 runs (12 atoms, 72 k-points): from 10 s (bands at 1 k-point) to 37 s (bands at 320 k-points) on 16 vCPUs (Intel Xeon), summing to 2.2 min.", "BoltzTraP2, band interpolation and Boltzmann transport (12 atoms, 9 bands, 525 irreducible k-points): 7 s on 4 vCPUs (AMD EPYC).", "Together these used 36 vCPU-minutes."]}}